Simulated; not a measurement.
{"formula": "NaLiGa2Se4", "space_group": "I-4", "property": "band gap", "method": {"name": "HSE06, without phonons or spin–orbit coupling, but for the values that name the coupling", "program": "dft", "known_error": "In our tests on 150 semiconductors to which it gave 1 to 4 eV, HSE06 missed the measured gap by 0.3 eV on average, and was up to about 1 eV too narrow in ionic ones."}, "notes": ["In our tests on 16 gaps under 4 eV, HSE06 with the coupling was 0.2 eV narrower than measured on average, and it can be 1 eV narrower in an ionic crystal."], "values": {"band_gap_eV": 3.07, "gap_type": "direct", "valence_top_at": "Γ", "conduction_bottom_at": "Γ", "least_direct_gap_eV": 3.07, "band_gap_with_spin_orbit_eV": 3.01}, "structure": {"cell": {"a": 6.268, "c": 10.072}, "sites": [["Na", "2a", 0, 0, 0], ["Li", "2c", 0, 0.5, 0.25], ["Ga", "2b", 0, 0, 0.5], ["Ga", "2d", 0, 0.5, 0.75], ["Se", "8g", 0.2101, 0.2378, 0.6328]], "relaxed_in": "r²SCAN+rVV10", "starting_structure": "a calculated one from the Open Quantum Materials Database"}, "ground_state": {"method": "r²SCAN+rVV10", "program": "dft", "energy_above_hull_meV_per_atom": 25, "band_gap_eV": 2.57, "magnetic_order": "none"}, "notes_on_the_results": {"notes": ["The gap with spin–orbit coupling is HSE06's, less the 0.06 eV that the coupling takes from the gap in r²SCAN on this structure."]}, "run_times": {"this_property": ["HSE06 single point with band energies (8 atoms, 4×4×4 k-mesh, bands at 1 k-point): 19 s on 16 vCPUs (AMD EPYC).", "r²SCAN single point, 2 runs (8 atoms): 5 s (4×4×4 k-mesh) and 10 s (200 k-points) on 4 vCPUs.", "r²SCAN single point with band energies, 2 runs (8 atoms, 4×4×4 k-mesh): 7 s (bands at 44 k-points) and 10 s (bands at 3 k-points) on 4 vCPUs.", "r²SCAN+SOC single point with band energies (8 atoms, 4×4×4 k-mesh, with a search for the band edges over many further k-points): 26 s on 16 vCPUs (Intel Xeon).", "Together these used 14 vCPU-minutes.", "Of these, the runs added for a study of the band edges with spin–orbit coupling (methods run: r²SCAN, r²SCAN+SOC) used 9.1 vCPU-minutes.", "A calculation may also rest on runs that weren't added for it."]}}